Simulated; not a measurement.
{"formula": "KBrF5", "space_group": "C2/c", "property": "relaxed structure and formation energy", "method": {"name": "r²SCAN", "program": "dft", "known_error": "On oxides and halides in our tests, it missed measured formation enthalpies by 0.07 eV per atom and volumes by 1% on average. Its competing phases and elements may have used any of our builds. Put on one zero, their energies agreed within 0.13 meV per atom in nine of ten, but about one magnetic run in fifty ended in another state."}, "notes": ["The hull is built from a list of measured and predicted phases of these elements, in the same method. Most of those were relaxed by a learned potential and then loosely by DFT, which in a few left the potential's cell as it was.", "A label such as F1 counts that element's sites, in the structure's order.", "The formation energy is relative to bcc K, solid Br₂ and F₂ molecules.", "Our list of phases has no other structure of this formula, so none was compared."], "caution": "Some of these results are doubtful; see the notes after them.", "values": {"formation_energy_eV_per_atom": -1.546, "energy_above_hull_meV_per_atom": 96, "cohesive_energy_eV_per_atom": 2.49, "band_gap_eV": 0.0, "states_at_fermi_level_per_eV_per_atom": 0.006, "unenhanced_sommerfeld_coefficient_mJ_per_K2_per_mol_of_atoms": 0.014, "density_g_per_cm3": 3.21, "volume_Å3_per_atom": 15.82, "magnetic_order": "none", "dimensions_of_bonding": 3, "is_polar": false, "nearest_neighbours_Å": {"Br–F": 1.87, "K–F": 2.75}, "neighbours": {"K": "10 F at 2.75 to 3.23 Å [4 more F at 3.56 to 3.60 Å]", "Br": "6 F (2 at 1.87, 2 at 1.88 and 2 at 2.32 Å) [BrF₄ square]", "F1": "2 Br at 2.32 Å (176° apart) and 2 K at 2.84 and 2.91 Å", "F2": "1 Br at 1.88 Å and 2 K at 2.75 and 2.84 Å", "F3": "1 Br at 1.87 Å and 2 K at 2.76 and 3.23 Å"}, "lowest_mixture_of_other_formulas": [{"formula": "KBrF6", "space_group": "R-3", "share_of_atoms": 0.571, "formation_energy_eV_per_atom": -1.566, "structure_is_by_analogy": true}, {"formula": "KBrF4", "space_group": "I4/mcm", "share_of_atoms": 0.429, "formation_energy_eV_per_atom": -1.744, "structure_is_from": "the Materials Project"}], "energy_above_that_mixture_meV_per_atom": 96}, "structure": {"cell": {"a": 9.274, "b": 5.742, "c": 9.289, "beta": 116.42}, "sites": [["K", "4e", 0, 0.5068, 0.25], ["Br", "4a", 0, 0, 0], ["F", "4e", 0, 0.0131, 0.25], ["F", "8f", 0.1132, 0.2838, 0.0467], ["F", "8f", 0.1907, 0.1686, 0.607]], "relaxed_in": "r²SCAN", "before_relaxation": {"source": "a calculated one from the Alexandria database", "space_group": "C2/c", "cell": {"a": 9.68, "b": 6.199, "c": 9.267, "beta": 116.05}, "sites": [["K", "4e", 0, 0.4952, 0.25], ["Br", "4a", 0, 0, 0], ["F", "4e", 0, 0.012, 0.25], ["F", "8f", 0.0867, 0.2829, 0.0334], ["F", "8f", 0.1978, 0.1246, 0.6037]]}}, "notes_on_the_results": {"notes": ["DFT reaches this structure both by itself and after a learned potential has taken the relaxation's first steps. No distortion of lower symmetry was looked for, except any that an order of spins or orbitals brings, so the crystal may be unstable against one.", "The states at the Fermi level are averaged over about 0.1 eV. The mesh of k-points doesn't resolve so few, so they and the Sommerfeld coefficient are only rough.", "Through its 6 F, Br shares corners with 2 Br (Br–F–Br 176°). That count leaves out K.", "No moments survive from a start with parallel spins. The first, coarse run had moments, which died in the relaxation.", "It has no gap, as the valence and conduction bands overlap, by at least 0.04 eV.", "Its bands, in r²SCAN, touch or overlap only slightly, and that functional can close a real gap."]}, "run_times": {"relaxation_and_ground_state": ["The learned potential PET-MAD, first guess at the structure, which DFT may not use (14 atoms): 16 s on 4 vCPUs (AMD EPYC).", "r²SCAN single point, 3 runs (14 atoms): from 10 s (96 k-points, light settings) to 13 s (48 k-points, spin-polarised) on 4 vCPUs (Intel Xeon), summing to 35 s.", "r²SCAN single point, 2 runs (14 atoms): 13 s (96 k-points, spin-polarised, light settings) and 16 s (405 k-points) on 16 vCPUs (Intel Xeon).", "r²SCAN relaxation, 3 runs (14 atoms): from 4 s (75 k-points, 2 steps) to 29 s (192 k-points, spin-polarised, 8 steps) on 16 vCPUs (Intel Xeon), summing to 57 s.", "r²SCAN relaxation (14 atoms, 30 k-points, 7 steps): 24 s on 4 vCPUs (Intel Xeon).", "r²SCAN single point with band energies, 2 runs (14 atoms, 196 k-points): 7 s (bands at 10 k-points) and 17 s (bands at 299 k-points) on 16 vCPUs (Intel Xeon).", "Together these used 34 vCPU-minutes."]}}